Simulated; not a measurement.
{"formula": "La2BiCuSe5", "space_group": "Cmc2_1", "property": "refractive index and optical absorption", "method": {"name": "r²SCAN+rVV10 by independent particles, moved to HSE06's gap, without excitons, local fields, phonons or spin–orbit coupling", "program": "dft", "known_error": "In our test on PbTe, whose gap spin–orbit coupling nearly closes, this method falsely made it a solar cell of 28% efficiency."}, "notes": ["If p, d or f levels of Bi form a band edge, spin–orbit coupling mixes them, which can brighten a weak or forbidden transition, though not one that parity forbids. r²SCAN+rVV10 misplaces the f levels of La, so the transitions from or to them are unreliable.", "The onsets share the error of HSE06's gap. In our tests on 56 compounds of Tl, Pb or Bi, HSE06 without spin–orbit coupling missed the measured gap by 0.5 eV on average, and was usually too wide.", "Coordinates of k are in the reciprocal axes of the conventional cell.", "The remaining notes are on the crystal's structure and ground state.", "The ground state's band edges weren't searched for again with spin–orbit coupling, so its gap with that may be too wide. The ground state's two gaps alone don't show whether spin–orbit coupling has inverted the bands.", "r²SCAN+rVV10 puts Cu's and Ag's filled d levels too high, so such a compound's gap is typically 0.6 to 1.1 eV too narrow, and can close.", "With spin–orbit coupling a gap in r²SCAN+rVV10 is usually too narrow, unless the bands are inverted, so it needn't be nearer the real one than the gap without."], "caution": "Some of these results are doubtful; see the notes after them.", "values": {"refractive_index_at_long_wavelengths": 3.4, "electronic_permittivity": 11.6, "refractive_index_at_589_nm": 4.16, "refractive_index_at_589_nm_by_polarisation": {"along a": 4.21, "along b": 4.37, "along c": 3.88}, "birefringence_at_long_wavelengths": 0.111, "birefringence_at_589_nm": 0.486, "abbe_number": null, "onset_of_direct_absorption_at_1_per_μm_eV": 1.56, "onset_above_band_gap_eV": 0.4, "onset_of_direct_absorption_at_10_per_μm_eV": 1.98, "direct_absorption_at_589_nm_per_μm": 13, "efficiency_of_an_ideal_solar_cell_0.5_μm_thick_by_direct_absorption_percent": 23.4}, "structure": {"cell": {"a": 4.146, "b": 17.677, "c": 12.364}, "sites": [["La", "4a", 0, 0.1154, 0], ["La", "4a", 0, 0.1157, 0.3782], ["Bi", "4a", 0, 0.1867, 0.6845], ["Cu", "4a", 0, 0.4971, 0.7002], ["Se", "4a", 0, 0.0353, 0.6198], ["Se", "4a", 0, 0.2943, 0.0215], ["Se", "4a", 0, 0.297, 0.3534], ["Se", "4a", 0, 0.3553, 0.6859], ["Se", "4a", 0, 0.4926, 0.3939]], "relaxed_in": "r²SCAN+rVV10", "starting_structure": "a calculated one from the Alexandria database"}, "ground_state": {"method": "r²SCAN+rVV10", "program": "dft", "energy_above_hull_meV_per_atom": 13, "magnetic_order": "none"}, "notes_on_the_results": {"notes": ["Spin–orbit coupling takes much of HSE06's gap, so this spectrum, which lacks it, may be far from the real one.", "Every transition is moved up by 0.46 eV, which makes the least direct gap 1.20 eV, as in HSE06. The band gap in HSE06 is 1.16 eV, and without phonons nothing is absorbed between the two.", "The transition across r²SCAN+rVV10's least direct gap, at a point near k = (0, 0.5, 0), is forbidden or nearly so: its Kane energy 2|p|²/m is under 0.01 eV. The first transition at that point whose mean Kane energy is 1 eV or more lies 0.93 eV higher.", "Direct absorption that is under 1 per μm, but can still matter in a thick piece, begins at the least direct gap of 1.20 eV.", "The polarisations' onsets lie close together: their spread, from where one reaches 1 per μm to where all do, is 0.01 eV.", "Up to 8 eV, the mean ε₂, smoothed by 0.1 eV, has a peak of 17 at 3.1 eV.", "Light of 589 nm lies above the direct gap, so the index there is the real part of a complex one, which we haven't tested and which can change fast with the wavelength. The mean index rises by 0.2915 from 656 to 486 nm, for an Abbe number of 10.8, which doesn't count, since the crystal absorbs at or near those wavelengths.", "Sunlight (AM1.5G) offers 41.9 mA/cm² above the band gap of 1.16 eV, of which a film 500 nm thick on a mirror, with no reflection at its front, absorbs 29.6. With only the radiative loss of a perfect absorber with that gap, a film's efficiency would be 23.4%.", "Spin–orbit coupling, which is left out, narrows the least direct gap by 0.65 eV, and may move the onsets by as much. A solar cell's efficiency could be far from this one.", "Spin–orbit coupling may invert these bands, which would make this spectrum's edge false."]}, "run_times": {"this_property": ["HSE06 single point with band energies (18 atoms, 60 k-points, bands at 4 k-points): 57 s on 32 vCPUs (AMD EPYC).", "HSE06 single point (18 atoms, 60 k-points): 49 s on 32 vCPUs (AMD EPYC).", "r²SCAN+rVV10 single point with independent-particle optics (18 atoms, 80 k-points, 267 bands, k·p interpolation between the k-points): 76 s on 16 vCPUs (AMD EPYC).", "r²SCAN+rVV10 single point with independent-particle optics (18 atoms, 80 k-points, 1 k-point for the optics, 75 empty bands): 56 s on 16 vCPUs (AMD EPYC).", "Together these used 92 vCPU-minutes."]}}